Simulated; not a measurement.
{"material": "amorphous Zr₅₆Hf₄₄ oxide", "nominal_atomic_percent": {"Hf": 14.67, "O": 66.67, "Zr": 18.67}, "how_its_cells_were_made": "The learned potential PET-MAD-S 1.6 cooled 6 melts of about 102 atoms (starting temperature 4000 to 4500 K) at 95 to 270 K/ps, with its pressure corrected to DFT's, to 45% of their starting temperature, and then to 300 K in a few ps. VASP, in r²SCAN+rVV10 without spin, then relaxed each glass's atoms and volume at 0 K. Springs kept the hot anions from pairing. So fast a quench leaves more disorder than a real glass has, and the composition may really crystallise or unmix.", "cell": "Number 3 of 6. One cell's values scatter about the glass's.", "atoms_in_the_cell": {"Hf": 15, "O": 68, "Zr": 19}, "structure": {"method": "A learned potential's quench, last relaxed in r²SCAN+rVV10 by our DFT code.", "cubic_cell_side_angstrom": 10.715, "positions_angstrom": {"Hf": [[1.75, 7.3, 9.65], [4.61, 4.55, 0.08], [5.13, 2.89, 8.03], [9.7, 7.19, 7.71], [1.67, 3.63, 4.71], [7.24, 8.28, 9.55], [6.0, 8.56, 4.83], [6.79, 6.42, 2.38], [7.93, 10.7, 7.42], [2.74, 2.1, 10.01], [0.22, 0.89, 5.85], [2.92, 8.21, 6.05], [4.57, 7.84, 0.58], [7.05, 9.8, 1.97], [8.48, 3.27, 7.06]], "O": [[9.21, 3.82, 9.01], [0.55, 0.95, 1.0], [9.94, 10.39, 4.48], [5.93, 9.4, 0.26], [1.92, 7.41, 4.45], [4.05, 9.09, 4.63], [7.51, 4.23, 5.59], [5.46, 2.56, 10.17], [9.14, 8.76, 10.16], [4.87, 7.33, 6.19], [8.26, 4.98, 3.02], [0.58, 8.43, 8.21], [10.38, 2.61, 6.95], [8.06, 2.88, 0.22], [3.56, 9.9, 7.01], [2.08, 1.7, 5.93], [8.35, 1.75, 3.48], [5.35, 5.67, 3.7], [3.24, 5.07, 4.83], [7.08, 2.23, 8.18], [5.27, 2.09, 6.03], [8.13, 8.12, 1.86], [0.87, 6.51, 0.73], [3.99, 1.24, 8.57], [5.91, 4.87, 9.14], [3.46, 0.63, 0.58], [6.49, 6.86, 0.23], [0.38, 1.99, 4.08], [9.01, 0.83, 9.42], [10.19, 6.95, 3.08], [6.03, 2.87, 3.44], [1.26, 0.81, 9.27], [5.67, 8.19, 2.64], [4.93, 4.55, 6.84], [6.56, 10.44, 8.93], [8.59, 0.24, 1.29], [3.28, 8.96, 10.03], [6.18, 1.12, 1.53], [3.05, 8.27, 1.87], [8.31, 1.44, 6.06], [7.4, 7.09, 4.41], [8.1, 6.51, 8.84], [0.99, 3.31, 9.9], [3.66, 6.34, 9.96], [6.46, 4.56, 1.17], [1.53, 9.81, 5.45], [0.27, 9.4, 2.39], [5.41, 8.02, 8.69], [7.25, 9.99, 3.9], [3.47, 2.7, 3.98], [9.55, 5.22, 6.87], [10.56, 4.62, 4.28], [0.35, 6.06, 8.85], [4.36, 6.01, 1.53], [9.95, 3.13, 1.75], [8.22, 8.7, 7.72], [3.49, 3.78, 9.08], [0.87, 8.94, 10.69], [9.86, 7.49, 5.72], [5.02, 0.51, 3.82], [3.46, 3.19, 1.02], [10.0, 10.51, 7.27], [9.11, 5.83, 0.73], [1.86, 4.84, 2.73], [2.64, 0.36, 3.03], [6.42, 10.16, 6.17], [1.69, 4.32, 6.57], [2.73, 7.01, 7.71]], "Zr": [[4.22, 1.67, 2.3], [7.7, 3.18, 2.26], [4.59, 6.24, 7.93], [0.51, 4.22, 8.06], [10.09, 0.82, 2.76], [3.38, 0.42, 5.04], [0.18, 8.55, 4.32], [6.75, 1.17, 4.69], [10.63, 5.09, 2.2], [10.11, 2.26, 10.54], [10.61, 10.11, 9.19], [6.96, 1.27, 10.35], [7.81, 5.0, 10.17], [10.05, 7.9, 1.12], [3.23, 6.26, 3.22], [5.01, 4.04, 4.87], [4.46, 9.96, 8.72], [8.9, 5.71, 4.9], [2.11, 10.0, 1.34]]}}, "density": {"method": "The volume that VASP's r²SCAN+rVV10 gave after the learned potential's quench.", "known_error": "It was 4% from the measured density (root mean square) in 45 oxide glasses and dense films.", "g_per_cm3": 7.42}, "thermal_conductivity": {"method": "Calculated by the harmonic theory of Allen and Feldman, in r²SCAN+rVV10 without spin, by our plane-wave PAW DFT code. That relaxed the cell's atoms again at its volume, to 0.003 eV/Å, and found its force constants by perturbation theory, at 500 eV and Γ. They were interpolated to 4×4×4 wavevectors, with the long-ranged forces of the Born charges. A mode's diffusivity sums its couplings to the others by the heat flux, and we gave that sum's delta function a Gaussian's standard deviation of 1.1 meV, which is four spacings of the lower half of the modes. The modes have Bose–Einstein statistics, and the structure is frozen at every temperature. Anharmonicity, the long free paths of sound waves, any electrons' heat and a film's interfaces are left out.", "known_error": "It usually reads low, and it failed its check on films. For about 55 bulk oxide glasses at room temperature, it gave a median 0.8 of the measured value, and 0.65 to 1.1 for eight in ten. About a quarter of those were measured as diffusivities, which we multiplied by our own heat capacities. For 19 oxide and nitride films the median was 0.8 too, but that range was 0.5 to 1.6, and it predicted the changes between one laboratory's films no better than assuming none. In–Zn and In–Ga–Zn oxides read 0.45 to 0.75, and no oxide of Hf or Zr could be checked. Other temperatures are nearly unchecked, and the cold values can be much lower still, as Si₃N₄'s was at 100 K.", "at_300_k_w_per_m_k": 0.96, "along_x_y_and_z_at_300_k_w_per_m_k": [0.931, 0.978, 0.972], "by_temperature_w_per_m_k": {"100 K": 0.45, "150 K": 0.642, "200 K": 0.785, "250 K": 0.888, "300 K": 0.96, "400 K": 1.05, "500 K": 1.1, "600 K": 1.13}}, "dielectric_response": {"method": "Perturbation theory in r²SCAN+rVV10 by our DFT code, on a shifted 2×2×2 mesh, with the ions' part from the harmonic modes at Γ. One soft mode can dominate that part in a cell.", "known_error": "These weren't themselves checked against measurements. In 356 oxide cells both constants were a median 2% above those of a method in VASP, whose static constant erred by about 25% against measured oxides. That one was 1.6 to 1.8 times too high for five of nine films with much La or Zr, and only 0.4 to 0.6 of the four highest measured constants, those of Nb₂O₅, SrTa₂O₆, LaLuO₃ and a bismuth borate.", "electronic_dielectric_constant": 4.7, "static_dielectric_constant": 24.0, "mean_born_charges_e": {"Hf": 5.04, "O": -2.56, "Zr": 5.18}}, "notes_on_the_results": {"remarks": ["1 of the 6 melts showed Bragg peaks at first, and ended amorphous only when cooled again, faster."]}, "run_times": ["r²SCAN+rVV10 relaxation, perturbation theory with a field and Allen–Feldman sums in our DFT code (102 atoms): 805 s on 16 vCPUs (AMD EPYC)."]}